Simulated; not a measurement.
{"formula": "SiO2", "space_group": "Cc", "property": "Seebeck coefficient against doping and temperature", "of": {"carriers": "electrons"}, "method": {"name": "Boltzmann equation at a constant relaxation time, on HSE06's bands with spin–orbit coupling, as our own script fitted them to its levels and r²SCAN's", "program": "The DFT code and BoltzTraP2 26.3.1", "known_error": "In our only tests with gaps over 1 eV in r²SCAN, on three oxides and TiCoSb, whose gaps reach 2.2 eV, it fell short of all 14 measured coefficients, typically by a third. Our checks add no k-points between the lines that a note describes, so a value can occasionally be off by several times what they show, above all where many bands cross near an edge, as in a supercell."}, "notes": ["Each mass is that of one parabolic band with as many electrons and the same conductivity or Seebeck coefficient.", "The values without an axis are for grains of all orientations side by side. In so low a symmetry the axes are the conductivity's principal ones, which are found anew at each doping and temperature.", "While one sign of carrier conducts, the coefficient depends on how the relaxation time changes with energy, and not on its length. The second set of values has scattering in proportion to the density of states, which in doped crystals missed measurements by more, nearly always falling short, and sometimes had the wrong sign.", "The highest power factor is sought among the dopings of 10¹⁷ to 10²¹ per cm³ that give the coefficient the carriers' own sign, and leave the Fermi level within 0.5 eV of the gap.", "Doping only moves the Fermi level in the static crystal's bands, which is crude at 10²¹ per cm³. Phonon drag and polarons are left out, and whether the crystal can be so doped or so heated isn't calculated.", "The remaining notes are on the crystal's structure and ground state.", "The gap in r²SCAN is typically 20 to 30% too narrow, by our tests."], "caution": "Some of these results are doubtful; see the notes after them.", "values": {"net_doping_per_cm3": [1e+18, 1e+19, 1e+20, 1e+21], "seebeck_coefficient_microvolt_per_K": {"300 K": [-417, -225, -75, null], "600 K": [-507, -311, -133, null], "900 K": [-560, -363, -176, null]}, "seebeck_coefficient_with_scattering_by_density_of_states_microvolt_per_K": {"300 K": [-373, -185, -51, null], "600 K": [-461, -266, -98, null], "900 K": [-513, -316, -136, null]}, "seebeck_coefficient_by_axis_microvolt_per_K": {"best conducting": {"300 K": [-417, -225, -75, null], "600 K": [-507, -311, -133, null], "900 K": [-560, -363, -176, null]}, "second": {"300 K": [-417, -225, -75, null], "600 K": [-507, -311, -133, null], "900 K": [-560, -363, -176, null]}, "third": {"300 K": [-417, -225, -75, null], "600 K": [-507, -311, -134, null], "900 K": [-560, -363, -177, null]}}, "conductivity_over_relaxation_time_1e18_per_ohm_m_s": {"300 K": [0.051, 0.5, 4.9, null], "600 K": [0.05, 0.5, 4.9, null], "900 K": [0.049, 0.49, 4.8, null]}, "conductivity_over_relaxation_time_by_axis_1e18_per_ohm_m_s": {"best conducting": {"300 K": [0.051, 0.51, 5.0, null], "600 K": [0.05, 0.5, 4.9, null], "900 K": [0.049, 0.49, 4.8, null]}, "second": {"300 K": [0.051, 0.51, 5.0, null], "600 K": [0.05, 0.5, 4.9, null], "900 K": [0.049, 0.49, 4.8, null]}, "third": {"300 K": [0.05, 0.5, 4.9, null], "600 K": [0.049, 0.49, 4.8, null], "900 K": [0.049, 0.48, 4.8, null]}}, "fermi_level_above_the_conduction_band_bottom_eV": {"300 K": [-0.06, 0.01, 0.14, null], "600 K": [-0.17, -0.05, 0.12, null], "900 K": [-0.31, -0.13, 0.09, null]}, "conductivity_mass_in_electron_masses": {"300 K": [0.56, 0.56, 0.57, null], "600 K": [0.57, 0.57, 0.58, null], "900 K": [0.58, 0.58, 0.59, null]}, "seebeck_mass_in_electron_masses": {"300 K": [0.55, 0.55, 0.56, null], "600 K": [0.55, 0.55, 0.56, null], "900 K": [0.56, 0.56, 0.56, null]}, "highest_power_factor_over_relaxation_time_1e10_W_per_m_K2_s": {"300 K": 3.1, "600 K": 8.7, "900 K": 16}, "doping_at_that_power_factor_per_cm3": {"300 K": 4e+19, "600 K": 1e+20, "900 K": 2e+20}, "seebeck_coefficient_at_that_power_factor_microvolt_per_K": {"300 K": -127, "600 K": -131, "900 K": -132}, "gap_of_these_bands_eV": 7.5}, "structure": {"cell": {"a": 5.053, "b": 8.613, "c": 8.282, "beta": 91.94}, "sites": [["Si", "4a", 0, 0.1262, 0], ["Si", "4a", 0.0026, 0.2096, 0.6257], ["O", "4a", 0.2995, 0.1562, 0.0661], ["O", "4a", 0.301, 0.2705, 0.6041], ["O", "4a", 0.4402, 0.4433, 0.0183], ["O", "4a", 0.4624, 0.328, 0.313]], "relaxed_in": "r²SCAN", "starting_structure": "a calculated one from the Materials Project"}, "ground_state": {"method": "r²SCAN", "program": "dft", "energy_above_hull_meV_per_atom": 8, "magnetic_order": "none"}, "notes_on_the_results": {"notes": ["The bands are r²SCAN's, corrected by a fit to HSE06's own levels at 60 k-points. Near the edges the fit misses a point that is left out of it by about 1 meV, on average.", "The bands have a gap of 7.50 eV, against a gap of 6.34 eV in r²SCAN with spin–orbit coupling.", "Within 0.3 eV of their bottom, the conduction bands have minima at Γ (one valley).", "The sums count the calculated bands' states within 1.2 eV of the band edges, with BoltzTraP2's limit on the Fermi function's argument (fd._FD_XMAX) set to 60. For the second set, our script finds the mean squared velocity at each energy in bins of 0.005 meV, on up to eight randomly shifted k-meshes.", "BoltzTraP2 interpolated the bands from 1,169 k-points that symmetry leaves distinct, and misses further points near the edges by about 1 meV. The crystal's lattice planes lie up to 8.3 Å apart, so each k-point near a band edge was put on a line of 16 across the zone, at right angles to those planes. As a check, the sums were repeated with lines of half as many, and with a Fourier series that is smoother from one line to the next, each time with other random shifts. That changes the given tables of Seebeck coefficients and conductivities by 5% or less, with a coefficient's size taken as at least 86 μV/K and at most 500.", "A null Seebeck coefficient at one doping is where the Fermi level would lie over 0.5 eV beyond the gap, which wasn't calculated.", "The remaining notes are on the crystal's structure and ground state.", "The crystal lies 8 meV per atom above another structure of this formula, a measured one (COD 9005017) in space group P3_221."]}, "run_times": {"this_property": ["r²SCAN+SOC single point with band energies, 11 runs (12 atoms, 48 k-points): from 10 s (bands at 12 k-points) to 3.2 min (bands at 213 k-points) on 16 vCPUs, summing to 8.3 min.", "Gaussian-process model of a hybrid's correction to the bands, 3 runs: 2 to 4 s each on 4 vCPUs (AMD EPYC), summing to 9 s.", "HSE06+SOC single point with band energies, 2 runs (12 atoms, 30 k-points, light settings): 2.0 min (bands at 20 k-points) and 2.9 min (bands at 28 k-points) on 16 vCPUs (AMD EPYC).", "BoltzTraP2, band interpolation and Boltzmann transport, 3 runs (12 atoms, 16 bands): from 38 s (645 irreducible k-points) to 47 s (1,169 irreducible k-points) on 4 vCPUs (AMD EPYC), summing to 2.1 min.", "BoltzTraP2, band interpolation and search for valleys (12 atoms, 16 bands, 323 irreducible k-points): 4 s on 4 vCPUs (AMD EPYC).", "Together these used 3.7 vCPU-hours."]}}